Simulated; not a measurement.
{"material": "amorphous Y₃₉Si₃₃Al₂₈ oxide", "family": "silicate glasses and oxynitrides", "design": {"base": "Al", "second": "Y", "second_percent": 39, "third": "Si", "third_percent": 33, "fourth": null, "fourth_percent": 0, "nitrogen": 0}, "nominal_atomic_percent": {"Al": 10.51, "O": 62.48, "Si": 12.38, "Y": 14.63}, "method": "One cell of this glass, which learned potentials quenched from the melt and DFT then relaxed. One cell's values scatter about the glass's. Springs kept the hot anions from pairing. So fast a quench leaves more disorder than a real glass has, and the composition may really crystallise or unmix. VASP then calculated the cells in r²SCAN+rVV10 at one k-point, without spin. A cell counts as relaxed if no force is over 0.15 eV/Å. A learned potential proposes how the ions follow a strain or a field, and directions in which it slides are pinned. That can leave one cell's modulus a fifth too high. The moduli are Voigt's averages, an upper bound. Neighbours are counted within 1.32 times the cation's usual distance to its three nearest anions, and their means are over the cations. The mean bond length averages each kind of bond's median. The formation energy is from the elements' crystals and molecules, whose runs had their own cutoff and k-meshes, with no correction. The electrons' responses are plain r²SCAN's. The spectrum is of independent electrons on a finer mesh, with the empty bands raised by HSE06's shift. Tauc's line is fitted where α is 30,000 to 200,000 per cm, and no gap is given where it ends well below the cells' lowest transitions. The index is at 633 nm, from ε∞ in a finite field, with that spectrum's dispersion.", "check_against_measurements": {"summary": "Against measurements on dense films and bulk glasses of oxides and oxynitrides, this method's mean error, and its root-mean-square error in a change, were: density 1% low and 5% (45 cases); Young's modulus 18% low and 21% (29 cases); index 1% high and 3% (34 cases); dielectric constant κ 3% low and 37% (76 cases); Tauc gap 13% low and 23% (31 cases, and 1 with no value). Over amorphous materials of all sorts, they were 1% high and 2% for 50 bond lengths, and 1% high and 13% for 53 coordination numbers. No formation energy or thermal conductivity was compared.", "properties": {"density": {"bar": "met", "least_change_taken_as_resolved": "12%"}, "Young's modulus": {"bar": "missed, with an error in a change of 21% (23% among films), against a bar of 11% and 64% for predicting no change", "least_change_taken_as_resolved": "26%"}, "refractive index": {"bar": "missed, with an error in a change of 4.1% among films, against a bar of 3.5% and 19% for predicting no change", "least_change_taken_as_resolved": "7%"}, "dielectric constant κ": {"bar": "missed, with an error in a change of 37% (45% among films), against a bar of 15% and 90% for predicting no change", "least_change_taken_as_resolved": "45%"}, "Tauc gap": {"bar": "missed, with an error in a change of 23%, against a bar of 9% and 39% for predicting no change", "least_change_taken_as_resolved": "26%"}, "mean bond length": {"bar": "missed, with an error in a change of 2.7% among films, against a bar of 2% and 22% for predicting no change", "least_change_taken_as_resolved": "4%"}, "mean coordination number": {"bar": "missed, with an error in a change of 13% (15% among films), against a bar of 10% and 69% for predicting no change", "least_change_taken_as_resolved": "17%"}}}, "atoms_in_the_cell": {"Al": 11, "O": 63, "Si": 12, "Y": 15}, "density_g_per_cm3": 3.828, "youngs_modulus_gpa": 103.095, "mean_coordination": 5.053, "mean_bond_length_angstrom": 2.01, "formation_energy_ev_per_atom": -3.395, "static_dielectric_constant": 11.62, "refractive_index": 1.757, "tauc_gap_ev": 6.152, "bulk_modulus_gpa": 91.661, "shear_modulus_gpa": 39.273, "electronic_dielectric_constant": 3.029, "hse06_gap_between_levels_at_gamma_ev": 5.652, "failures": [], "structure_from_the_learned_potential": {"cubic_cell_side_angstrom": 10.885, "positions_angstrom": {"Al": [[10.41, 9.718, 7.57], [6.604, 7.293, 4.622], [7.437, 0.176, 0.52], [1.707, 8.79, 5.45], [5.98, 2.506, 0.231], [0.482, 7.262, 3.303], [2.046, 6.284, 7.647], [9.402, 8.568, 5.439], [3.047, 3.111, 10.044], [3.872, 7.29, 3.287], [1.403, 0.88, 5.833]], "O": [[5.451, 7.973, 3.488], [9.16, 8.619, 10.789], [10.824, 3.078, 9.177], [3.977, 3.589, 5.865], [6.67, 1.435, 9.878], [6.116, 7.162, 6.302], [2.182, 6.99, 9.269], [1.844, 8.86, 0.026], [4.29, 2.252, 10.861], [2.298, 8.09, 3.695], [9.328, 10.308, 6.023], [3.458, 9.459, 5.494], [3.625, 5.869, 6.937], [8.581, 1.13, 4.042], [3.607, 7.188, 1.53], [7.125, 5.636, 3.936], [3.698, 3.817, 8.598], [0.088, 8.364, 4.642], [1.898, 4.23, 10.719], [4.625, 1.622, 7.525], [6.216, 2.69, 4.12], [2.088, 7.765, 6.779], [7.187, 1.332, 7.0], [2.193, 1.64, 9.458], [6.038, 3.901, 7.353], [9.065, 0.735, 0.085], [9.85, 8.032, 7.024], [0.113, 0.985, 4.644], [6.105, 4.195, 0.82], [8.824, 10.049, 8.619], [10.799, 0.576, 8.611], [4.298, 9.958, 0.486], [3.206, 3.864, 2.781], [3.134, 9.535, 8.702], [8.406, 4.721, 1.812], [8.051, 8.299, 4.389], [0.44, 8.96, 8.914], [1.224, 2.227, 6.99], [7.062, 6.756, 0.975], [5.454, 0.218, 5.401], [1.302, 5.753, 2.653], [1.02, 10.176, 6.466], [9.456, 2.098, 6.415], [10.667, 5.536, 10.388], [6.837, 9.63, 10.331], [4.244, 5.812, 4.307], [0.868, 0.213, 1.642], [0.686, 3.294, 3.655], [0.648, 5.325, 7.45], [2.895, 1.071, 5.05], [5.084, 7.227, 9.143], [1.931, 4.949, 4.995], [4.262, 10.706, 3.198], [7.869, 7.538, 8.815], [7.675, 10.031, 1.981], [7.829, 4.997, 9.917], [0.099, 8.043, 1.779], [9.672, 6.415, 3.384], [10.598, 3.165, 0.905], [9.121, 3.98, 4.311], [8.759, 4.863, 7.008], [5.558, 10.163, 7.847], [6.587, 1.473, 1.488]], "Si": [[8.113, 8.922, 9.564], [1.967, 8.631, 9.295], [4.556, 3.265, 7.369], [9.519, 0.868, 5.314], [0.256, 3.994, 10.572], [5.792, 0.579, 6.963], [1.82, 4.368, 3.369], [0.882, 1.867, 8.543], [3.944, 10.807, 4.762], [8.633, 5.181, 3.373], [7.43, 5.205, 0.57], [3.469, 5.09, 5.543]], "Y": [[8.646, 8.099, 2.021], [10.769, 3.958, 5.938], [10.723, 10.164, 10.8], [8.625, 1.416, 8.793], [5.287, 8.003, 0.247], [2.641, 9.82, 1.889], [6.557, 0.496, 3.376], [6.516, 5.936, 8.153], [1.546, 6.612, 0.579], [4.411, 0.259, 9.626], [9.718, 6.225, 8.405], [7.539, 3.287, 5.779], [4.396, 8.275, 7.244], [10.449, 1.783, 2.487], [5.317, 4.18, 3.017]]}}, "structure_relaxed_by_dft": {"cubic_cell_side_angstrom": 10.888, "positions_angstrom": {"Al": [[10.423, 9.738, 7.579], [6.603, 7.297, 4.624], [7.437, 0.178, 0.511], [1.704, 8.794, 5.456], [5.988, 2.507, 0.231], [0.481, 7.272, 3.31], [2.046, 6.284, 7.657], [9.404, 8.574, 5.448], [3.05, 3.108, 10.048], [3.873, 7.299, 3.29], [1.416, 0.884, 5.835]], "O": [[5.452, 7.985, 3.492], [9.15, 8.603, 10.785], [10.822, 3.073, 9.177], [3.986, 3.596, 5.861], [6.678, 1.429, 9.884], [6.102, 7.158, 6.3], [2.184, 6.997, 9.276], [1.846, 8.868, 0.038], [4.301, 2.252, 10.857], [2.294, 8.087, 3.702], [9.34, 10.313, 6.039], [3.456, 9.463, 5.494], [3.63, 5.867, 6.946], [8.582, 1.115, 4.05], [3.608, 7.179, 1.534], [7.129, 5.645, 3.936], [3.697, 3.813, 8.599], [0.088, 8.383, 4.645], [1.893, 4.223, 10.722], [4.636, 1.619, 7.518], [6.222, 2.683, 4.127], [2.088, 7.759, 6.777], [7.204, 1.327, 6.999], [2.192, 1.64, 9.462], [6.046, 3.898, 7.356], [9.068, 0.728, 0.075], [9.865, 8.041, 7.031], [0.123, 0.981, 4.651], [6.117, 4.192, 0.829], [8.827, 10.047, 8.622], [10.798, 0.572, 8.594], [4.294, 9.973, 0.493], [3.201, 3.863, 2.775], [3.14, 9.541, 8.712], [8.427, 4.762, 1.804], [8.049, 8.306, 4.4], [0.445, 8.975, 8.925], [1.234, 2.231, 6.99], [7.049, 6.764, 0.962], [5.464, 0.207, 5.402], [1.296, 5.758, 2.657], [1.032, 10.183, 6.474], [9.468, 2.104, 6.417], [10.666, 5.54, 10.387], [6.83, 9.635, 10.331], [4.242, 5.82, 4.304], [0.852, 0.216, 1.644], [0.679, 3.296, 3.657], [0.65, 5.319, 7.462], [2.909, 1.08, 5.051], [5.08, 7.239, 9.148], [1.932, 4.952, 4.994], [4.272, 10.711, 3.195], [7.859, 7.538, 8.801], [7.68, 10.029, 1.973], [7.827, 4.998, 9.913], [0.086, 8.04, 1.775], [9.69, 6.415, 3.431], [10.583, 3.169, 0.902], [9.116, 3.96, 4.3], [8.769, 4.866, 6.992], [5.572, 10.16, 7.85], [6.591, 1.471, 1.488]], "Si": [[8.102, 8.92, 9.558], [1.97, 8.639, 9.309], [4.559, 3.264, 7.369], [9.529, 0.868, 5.322], [0.25, 3.994, 10.57], [5.807, 0.573, 6.963], [1.814, 4.371, 3.368], [0.882, 1.864, 8.54], [3.953, 10.81, 4.762], [8.644, 5.185, 3.38], [7.43, 5.213, 0.567], [3.471, 5.099, 5.544]], "Y": [[8.645, 8.097, 2.021], [10.77, 3.969, 5.935], [10.714, 10.152, 10.817], [8.635, 1.415, 8.792], [5.272, 8.013, 0.255], [2.637, 9.849, 1.895], [6.566, 0.487, 3.374], [6.494, 5.94, 8.157], [1.54, 6.612, 0.583], [4.427, 0.253, 9.629], [9.713, 6.226, 8.401], [7.548, 3.285, 5.784], [4.397, 8.285, 7.247], [10.448, 1.789, 2.488], [5.312, 4.167, 3.028]]}}, "run_times": ["melt and quench on the learned potential PET-MAD-S 1.6 (with VASP's single points, to correct its pressure), 6 runs (96 to 101 atoms): 2,852 to 7,484 s each on 4 vCPUs (AMD EPYC, Intel Xeon).", "r²SCAN+rVV10 relaxation in VASP, 6 runs (96 to 101 atoms): 209 to 759 s each on 16 vCPUs (AMD EPYC, Intel Xeon).", "r²SCAN response to a field in VASP, 4 runs (96 to 101 atoms): 828 to 1,601 s each on 16 vCPUs (AMD EPYC, Intel Xeon).", "r²SCAN+rVV10 force constants in VASP, 4 runs (96 to 101 atoms): 436 to 620 s each on 16 vCPUs (AMD EPYC, Intel Xeon).", "r²SCAN+rVV10 elastic constants in VASP, 6 runs (96 to 101 atoms): 664 to 1,549 s each on 16 vCPUs (AMD EPYC, Intel Xeon).", "HSE06 levels in VASP, 4 runs (96 to 101 atoms): 127 to 545 s each on 16 vCPUs (AMD EPYC, Intel Xeon).", "r²SCAN optical spectrum in VASP, 4 runs (96 to 101 atoms): 595 to 770 s each on 16 vCPUs (AMD EPYC, Intel Xeon)."]}